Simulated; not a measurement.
{"formula": "BaInCrF6", "space_group": "P3m1", "property": "magnetic ordering temperature, exchange couplings and magnons", "method": {"name": "r²SCAN+U (U = 1 eV on Cr) fit to collinear orders' energies, with a classical Monte Carlo", "program": "The DFT code and UppASD 6.0.2", "known_error": "On oxides and fluorides with a U it was mostly too low, and came within a quarter of the measured ordering temperature for 7 of 9 in our first test but only 1 of 11 in a second, where it gave 0.1 to 2 times the measured one, and it was far too high for a ferromagnetic iodide."}, "notes": ["These values belong to the calculated collinear order, which may well not be the real one, and another order would have others.", "The couplings are from the energies of collinear orders, with the relaxed crystal held. 14 runs were made, in cells of up to 36 atoms. The k-meshes have 18 to 36 points.", "The model leaves out anisotropy, which can hold a collinear order against a small gain.", "The Curie–Weiss temperature is much rougher than an ordering temperature, and can have the wrong sign where couplings compete.", "A coupling's neighbours are the number of such pairs that an atom of its first site has, on average.", "With the same couplings, quantum spins S would have mean-field and Curie–Weiss temperatures (S + 1)/S times as large as these classical ones.", "With a U the couplings and magnons may still be too strong. Classical spins order too low, which can hide that in the temperature.", "The remaining notes are on the crystal's structure and ground state.", "In our tests on five chlorides and bromides, the gap in r²SCAN with a U was up to 1.5 eV too narrow. We have tested no fluoride, whose gap may be several eV too narrow.", "r²SCAN+U can choose the wrong magnetic order, or give one to a crystal that really has none."], "caution": "Some of these results are doubtful; see the notes after them.", "values": {"curie_temperature_K": null, "mean_field_temperature_K": null, "curie_weiss_temperature_K": -0.69, "model_keeps_the_order": false, "magnon_bandwidth_meV": null, "mean_spins_with_what_they_induce_μB": {"Cr": 3.0}, "chief_couplings": [{"pair": "Cr–Cr", "distance_Å": 4.66, "neighbours": 2, "J_meV": -0.02}, {"pair": "Cr–Cr", "distance_Å": 5.76, "neighbours": 6, "J_meV": -0.03}, {"pair": "Cr–Cr", "distance_Å": 7.41, "neighbours": 12, "J_meV": 0.0}]}, "structure": {"cell": {"a": 5.759, "c": 4.664}, "sites": [["Ba", "1a", 0, 0, 0], ["In", "1b", "1/3", "2/3", 0.4642], ["Cr", "1c", "2/3", "1/3", 0.6825], ["F", "3d", 0.5083, 0.4917, 0.9132], ["F", "3d", 0.8323, 0.1677, 0.4713]], "relaxed_in": "r²SCAN+U (U = 1 eV on Cr)", "starting_structure": "a calculated one from the Alexandria database"}, "ground_state": {"method": "r²SCAN+U", "program": "dft", "energy_above_hull_meV_per_atom": 44, "magnetic_order": "ferromagnetic", "kind_of_order_is_decided_in_this_method": false}, "notes_on_the_results": {"notes": ["They are fitted to E = −Σ J e·e over pairs of unit vectors, so a positive J favours parallel spins. There are 4 couplings, out to 9.3 Å, which take in those of longer bonds. Of the couplings, 1 is too small to tell from none, and taken as none. The fit misses the energies by 0.00 meV per spin, where those energies span 0.16 meV per spin. One of the orders lies 0.15 meV per spin below the calculated order.", "All of one atom's couplings add up to: Cr −0.18 meV.", "Cooled in UppASD, the model ends in a spiral with a period of about 6.3 Å, 0.17 meV per spin below this order. In that state the Cr–Cr pairs at 4.66 Å that are parallel in this order have a mean cosine of −1.00, and the Cr–Cr pairs at 5.76 Å that are parallel in this order have a mean cosine of −0.50.", "In a classical Monte Carlo (UppASD) the cooled state orders at 0.38 K, against 0.61 K in mean field. Since that state isn't the collinear order that was calculated, neither of its temperatures is given as a value.", "The remaining notes are on the crystal's structure and ground state.", "The magnetic order is undecided, since the lowest states are too close to rank with confidence.", "The gap depends on the order: in r²SCAN+U and on the same k-points, another state, with opposed spins and no net moment, has a gap that is 0.14 eV wider."]}, "run_times": {"this_property": ["r²SCAN+U single point, 6 runs (18 atoms, 36 k-points, spin-polarised): 21 to 31 s each on 4 vCPUs (AMD EPYC), summing to 2.6 min.", "r²SCAN+U single point, 8 runs (36 atoms, spin-polarised): from 15 s (36 k-points) to 33 s (18 k-points) on 16 vCPUs (AMD EPYC), summing to 2.9 min.", "UppASD, classical Heisenberg Monte Carlo temperature scan with the model's ground state (1 spin and 10 couplings per cell, supercells of some thousands of spins): 25 s on 16 vCPUs (AMD EPYC).", "Together these used 63 vCPU-minutes."]}}